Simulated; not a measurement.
{"formula": "BaIrO5", "space_group": "P-1", "property": "vacancy", "of": {"defect": "Ba vacancy", "charge": 0}, "method": {"name": "r²SCAN supercell, relaxed in a fixed cell", "program": "dft", "known_error": "In 25 pure metals the vacancy's energy was 0.3 eV from the measured one on average and up to 1.1 eV off, and five vacancies other than O's in compounds with a gap were 0.2 to 1.1 eV too low; no alloy or metallic compound was checked, and of magnetic compounds only two oxides, whose O vacancies were 0.3 and 0.9 eV too high."}, "notes": ["It is in an antiferromagnetic supercell of 112 atoms that repeats every 11.9 Å.", "In the compound the chemical potential of Ba is at most its element's, and wherever it is lower, the vacancy costs less by as much.", "Only the neutral defect was calculated, though in a crystal with a gap a charged one may cost less.", "The values leave out spin–orbit coupling.", "The remaining notes are on the crystal's structure and ground state.", "r²SCAN can choose the wrong magnetic order, or give one to a crystal that really has none."], "caution": "The crystal's structure or ground state is in some doubt; see the notes after the results.", "values": {"formation_energy_with_its_atom_put_in_its_element_eV": 8.78, "the_same_with_no_atom_moved_eV": 10.2, "element_as": "bcc Ba (space group Im-3m)", "change_of_net_moment_muB": 4.0}, "structure": {"cell": {"a": 4.829, "b": 5.958, "c": 6.913, "alpha": 78.86, "beta": 83.51, "gamma": 89.91}, "sites": [["Ba", "2i", 0.1154, 0.2105, 0.1823], ["Ir", "2i", 0.4539, 0.6832, 0.3132], ["O", "2i", 0.1787, 0.7108, 0.1503], ["O", "2i", 0.2614, 0.8355, 0.4815], ["O", "2i", 0.2837, 0.396, 0.4865], ["O", "2i", 0.343, 0.0675, 0.8244], ["O", "2i", 0.3587, 0.5126, 0.8224]], "relaxed_in": "r²SCAN", "starting_structure": "a calculated one from the Alexandria database"}, "ground_state": {"method": "r²SCAN", "program": "dft", "energy_above_hull_meV_per_atom": 127, "magnetic_order": "antiferromagnetic"}, "notes_on_the_results": {"notes": ["Relaxing moves the nearest atoms: 12 O by between 2.79 Å inwards and 0.36 Å outwards. The distances that shorten by 0.4 Å or more, to under 3.6 Å, are 1 O–O from 2.92 to 1.20 Å, 2 Ir–O from 3.78 to 3.32 Å, 1 Ir–O from 4.77 to 3.47 Å, 1 O–O from 4.18 to 2.76 Å, 1 O–O from 4.48 to 2.80 Å, 1 O–O from 5.03 to 2.83 Å and 9 more, which may include new bonds.", "The crystal's gap in r²SCAN is 0.15 eV, and the vacancy leaves 1.0 electrons in it, about 0.1 eV above the valence band.", "One Ba lies 8.2 Å away, about as far as the supercell reaches, yet its bond to one O, which is 7.2 Å from the defect, goes from 3.07 to 2.90 Å. So the distortion may be that of the defect and its copies together, and a lone one's may differ. A learned potential (PET-OMat) gave DFT its first guess. It also pushed the atoms around this vacancy to look for other minima, and the lowest that it reached in that way led DFT to the form that counts. Such a search can miss a still lower one. Four further starting structures for DFT had a new bond between two of the vacancy's anions. Those gave no clearly lower form. Also relaxed: the same site from its first guess, 0.77 eV higher (its largest move is O's 0.19 Å); the same site from a starting structure with bonded anions, 1.07 eV higher (its largest move is O's 1.25 Å and its shortest new contact is O–O at 1.42 Å); the same site from a starting structure with bonded anions, 1.21 eV higher (its largest move is O's 1.15 Å and its shortest new contact is O–O at 1.41 Å).", "The remaining notes are on the crystal's structure and ground state.", "In r²SCAN, a gap as narrow as this crystal's is often half the real one, or less."]}, "run_times": {"this_property": ["The learned potential PET-OMat, relaxations of a supercell with a vacancy (111 atoms, 1 defect position): 3.5 min on 16 vCPUs (AMD EPYC).", "r²SCAN relaxation in a fixed cell, 8 runs (8 k-points, spin-polarised): from 2.2 min (111 atoms, 8 steps) to 22 min (111 atoms, 33 steps) on 16 vCPUs, summing to 73 min.", "r²SCAN single point, 18 runs (spin-polarised): from 30 s (28 atoms, 32 k-points) to 14 min (111 atoms, 36 k-points) on 16 vCPUs, summing to 71 min.", "Together these used 39 vCPU-hours.", "Its runs, timed or not, include those on the perfect crystal, but not any shared ones behind its element's energy."]}}